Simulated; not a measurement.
{"formula": "Ag2CO3", "space_group": "P2_1/m", "property": "surface energy and band edges", "of": {"face": "(1 0 0)", "termination": "2 O, with 2 Ag at 0.17 Å beneath it as cut"}, "method": {"name": "r²SCAN on a slab, with HSE06 for the band edges that are marked so", "program": "dft", "known_error": "In our tests on ten faces, ionisation energies were on average 0.4 eV off in HSE06 and 0.8 in r²SCAN, and up to 1.1 and 1.7 too low (MgO), and seven faces' affinities 0.3 and 0.4 eV off on average, and up to 0.9 and 1.2; the surface energy is untested."}, "notes": ["The cut breaks 12.7 Ag–Ag (3.00 to 3.18 Å) and 8.5 Ag–O (2.45 Å) bonds per nm², for the two new faces together.", "The slab is bare and stoichiometric. A learned potential (PET-OMat) chose its cut and starting positions, from which r²SCAN relaxed it, with its middle held. A reconstruction may have been missed.", "The remaining notes are on the crystal's structure and ground state.", "r²SCAN puts Cu's and Ag's filled d levels too high, so such a compound's gap is typically 0.8 to 1.5 eV too narrow, and can close."], "values": {"surface_energy_J_per_m2": 0.34, "ionisation_energy_eV": 5.42, "electron_affinity_eV": 4.6, "ionisation_energy_hse06_eV": 6.18, "electron_affinity_hse06_eV": 4.3, "gap_at_face_eV": 0.81, "tensile_surface_stress_averaged_over_directions_N_per_m": -0.2, "outer_atoms_move_out_from_slab_middle_A": {"O": 0.03}}, "structure": {"cell": {"a": 3.181, "b": 9.642, "c": 4.904, "beta": 93.62}, "sites": [["Ag", "4f", 0.236, 0.0716, 0.2007], ["C", "2e", 0.797, 0.25, 0.7148], ["O", "2e", 0.9738, 0.25, 0.9603], ["O", "4f", 0.2906, 0.6348, 0.4068]], "relaxed_in": "r²SCAN", "starting_structure": "a measured one from the Crystallography Open Database", "slab": {"atoms": 72, "thickness_A": 19.0, "surface_cell": {"a": 4.9, "b": 9.64, "gamma": 90.0}}}, "ground_state": {"method": "r²SCAN", "program": "dft", "energy_above_hull_meV_per_atom": 0, "magnetic_order": "none"}, "run_times": {"this_property": ["The learned potential PET-OMat, screening and relaxations of candidate slabs, 3 runs (at most 128 atoms): from 2.6 min (1 face) to 8.5 min (13 faces) on 16 vCPUs, summing to 14 min.", "r²SCAN relaxation in a fixed cell, 8 runs (cell with vacuum): from 1.9 min (72 atoms, 12 k-points, 4 steps) to 8.9 min (72 atoms, 12 k-points, 10 steps) on 16 vCPUs, summing to 33 min.", "r²SCAN single point, 11 runs (cell with vacuum): from 11 s (48 atoms, 6 k-points) to 39 s (72 atoms, 15 k-points) on 16 vCPUs, summing to 5.1 min.", "r²SCAN single point, 4 runs: from 8 s (12 atoms, 195 k-points) to 25 s (48 atoms, 6 k-points, cell with vacuum) on 4 vCPUs (AMD EPYC), summing to 54 s.", "r²SCAN single point with band energies, 4 runs (72 atoms, cell with vacuum): from 73 s (15 k-points, bands at 18 k-points) to 2.3 min (15 k-points, bands at 22 k-points) on 16 vCPUs (AMD EPYC), summing to 6.7 min.", "r²SCAN single point with band energies, 2 runs (12 atoms, bands at 1 k-point): 6 s (135 k-points) and 7 s (108 k-points) on 4 vCPUs (AMD EPYC).", "HSE06 single point with band energies (12 atoms, 108 k-points, bands at 5 k-points): 87 s on 16 vCPUs (AMD EPYC).", "HSE06 single point, 4 runs (48 atoms, cell with vacuum): from 7.5 min (6 k-points) to 9.2 min (8 k-points) on 16 vCPUs (AMD EPYC), summing to 34 min.", "Together these used 25 vCPU-hours.", "These runs were for 4 cuts of its faces together."]}}